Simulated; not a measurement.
{"formula": "Cu4OF6", "space_group": "P4_2/nmc", "property": "magnetic ground state among collinear orders", "method": {"name": "r²SCAN+U (U = 3 eV on Cu)", "program": "dft", "known_error": "It can choose the wrong order, or give one to a crystal that really has none, and on three antiferromagnets of divalent Cu in our tests, r²SCAN with a U made the strongest coupling 1.3 to 1.9 times the measured one. Its competing phases and elements may have used any of our builds. Put on one zero, their energies agreed within 0.13 meV per atom in nine of ten, but about one magnetic run in fifty ended in another state."}, "notes": ["The moments are spins alone, and a site's is that within a sphere whose radius is about 0.4 of its atom's shortest bond.", "A label such as F2 counts that element's sites, in the structure's order.", "In our tests on five chlorides and bromides, the gap in r²SCAN with a U was up to 1.5 eV too narrow. We have tested no fluoride, whose gap may be several eV too narrow."], "caution": "Some of these results are doubtful; see the notes after them.", "values": {"magnetic_order": "antiferromagnetic", "kind_of_order_is_decided_in_this_method": true, "net_moment_μB_per_formula_unit": 0.0, "site_moments_μB": {"Cu": [0.78, -0.78], "O": [0.25, -0.25], "F2": [0.04, -0.04]}, "list_of_orders": [{"order": "the ground state's order (spins opposed in none of the Cu–Cu pairs at 2.99 Å, all at 3.42 Å, half at 3.46 Å and all at 4.03 Å)", "energy_meV_per_magnetic_atom": -6.9}, {"order": "spins opposed in none of the Cu–Cu pairs at 2.99 Å, all at 3.42 Å, half at 3.46 Å and none at 4.03 Å", "energy_meV_per_magnetic_atom": -6.6}, {"order": "spins opposed in half of the Cu–Cu pairs at 2.99 Å, all at 3.42 Å, all at 3.46 Å and half at 4.03 Å", "energy_meV_per_magnetic_atom": -5.3}, {"order": "spins opposed in half of the Cu–Cu pairs at 2.99 Å, all at 3.42 Å, half at 3.46 Å and half at 4.03 Å", "energy_meV_per_magnetic_atom": -5.3}, {"order": "spins opposed in all of the Cu–Cu pairs at 2.99 Å, all at 3.42 Å, half at 3.46 Å and all at 4.03 Å", "energy_meV_per_magnetic_atom": -4.0}, {"order": "parallel spins", "energy_meV_per_magnetic_atom": 0}]}, "structure": {"origin_choice": 2, "cell": {"a": 6.766, "c": 5.096}, "sites": [["Cu", "8g", 0.25, 0.5037, 0.0683], ["O", "2a", 0.75, 0.25, 0.75], ["F", "4d", 0.25, 0.25, 0.4225], ["F", "8f", 0.5378, 0.4622, 0.25]], "relaxed_in": "r²SCAN+U (U = 3 eV on Cu)", "starting_structure": "a calculated one from the Materials Project"}, "ground_state": {"method": "r²SCAN+U", "program": "dft", "energy_above_hull_meV_per_atom": 43}, "notes_on_the_results": {"notes": ["By their coarse meshes of k-points, the list's energies can be several meV off.", "Learned potentials relaxed some other structures of this formula and put them higher, and DFT didn't calculate them, so one may still be lower.", "Spins are parallel out to 3.33 Å, and opposed in all of the Cu–Cu pairs at 3.43 Å and in half at 3.45 Å.", "This is the lowest state found from 34 collinear starts. The list's distances and energies, per Cu, are from rougher runs with fewer k-points, on the structure relaxed from parallel spins. With the two compared states relaxed and with the full k-points, this state lies 7.4 meV per Cu below parallel spins. The list leaves out further states, from −5.3 up.", "The electrons with a U may settle in several states, and this is the lowest that a search found in this cell."]}}